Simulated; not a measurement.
{"formula": "Ga7AlAs8", "space_group": "F-43m", "property": "surface energy and band edges", "of": {"face": "(1 1 1)", "terminations": ["half a plane of Ga, with 4 As at 0.82 Å beneath it as cut", "half a plane of Ga, with 4 As at 2.45 Å beneath it as cut"]}, "method": {"name": "r²SCAN on a slab", "program": "dft"}, "notes": ["The cut leaves half of one plane on each side, and a face that ends in a whole plane can have very different values.", "The cut breaks 14.4 Ga–As (2.45 to 2.46 Å) bonds per nm², for the two new faces together.", "The slab's two sides differ, so its energy and stress are their means, and any pair of numbers is in the order of the terminations.", "The slab is bare and stoichiometric. A learned potential (PET-OMat) chose its cut."], "caution": "Some of these results are doubtful; see the notes after them.", "values": {"mean_surface_energy_J_per_m2": null, "ionisation_energy_eV": null, "electron_affinity_eV": null}, "structure": {"cell": {"a": 11.337}, "sites": [["Ga", "4a", 0, 0, 0], ["Ga", "24g", 0.0002, 0.25, 0.25], ["Al", "4b", 0.5, 0.5, 0.5], ["As", "16e", 0.3751, 0.3751, 0.3751], ["As", "16e", 0.875, 0.875, 0.875]], "relaxed_in": "r²SCAN", "starting_structure": "an ordered model of a disordered alloy, made by putting other elements into a structure from the Materials Project or the Crystallography Open Database and relaxing it with the learned potential PET-OMat", "slab": {"atoms": 48, "thickness_A": 19.6, "surface_cell": {"a": 8.02, "b": 8.02, "gamma": 120.0}}}, "ground_state": {"method": "r²SCAN", "program": "dft", "energy_above_hull_meV_per_atom": 1, "magnetic_order": "none"}, "notes_on_the_results": {"notes": ["As cut, the slab has an electric field inside, from a polar cut or from charge that passes between its sides, and it wasn't relaxed. Another termination of this face needn't have one. Such a field tilts a slab's levels, and makes its energy depend on its thickness. So its figures are unreliable, and none is given as a value.", "The remaining notes are on the crystal's structure and ground state.", "At its size, the gap in r²SCAN is typically 20 to 40% too narrow, by our tests, and can be under half the real one."], "on_the_method": {"known_error": "None applies, since it gives no value."}}, "run_times": {"this_property": ["The learned potential PET-OMat, first guess at the structure, which DFT may not use (16 atoms): 8 s on 4 vCPUs (AMD EPYC).", "The learned potential PET-OMat, screening and relaxations of candidate slabs, 4 runs (at most 128 atoms): from 45 s (1 face) to 3.4 min (7 faces) on 16 vCPUs (AMD EPYC), summing to 7.0 min.", "r²SCAN single point, 15 runs: from 17 s (48 atoms, 9 k-points, cell with vacuum) to 9.6 min (80 atoms, 28 k-points, cell with vacuum) on 16 vCPUs, summing to 34 min.", "r²SCAN single point, 8 runs: from 19 s (16 atoms, 36 k-points) to 2.9 min (16 atoms, 490 k-points) on 4 vCPUs (AMD EPYC), summing to 6.8 min.", "r²SCAN relaxation in a fixed cell, 4 runs (4 k-points, cell with vacuum): from 16 s (32 atoms, 5 steps) to 69 s (80 atoms, 4 steps) on 16 vCPUs (AMD EPYC), summing to 2.4 min.", "r²SCAN single point with band energies, 2 runs (cell with vacuum): 29 s (48 atoms, 9 k-points, bands at 11 k-points) and 2.6 min (80 atoms, 6 k-points, bands at 14 k-points) on 16 vCPUs (AMD EPYC).", "r²SCAN single point with band energies, 2 runs (16 atoms, bands at 1 k-point): 10 s (3×3×3 k-mesh) and 14 s (4×4×4 k-mesh) on 4 vCPUs (AMD EPYC).", "HSE06 single point (16 atoms, 4×4×4 k-mesh): 37 s on 16 vCPUs (AMD EPYC).", "HSE06 single point, 2 runs (4 k-points, cell with vacuum): 7.6 min (32 atoms) and 37 min (48 atoms) on 16 vCPUs (AMD EPYC).", "Together these used 25 vCPU-hours.", "These runs were for 6 cuts of its faces together."]}}